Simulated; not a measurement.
{"title": "A matched pair for the selective deposition of Mo: Mo(PhEt)₂, with no inhibitor, on H-terminated Si and on SiO₂", "precursor": "Mo(PhEt)₂ [bis(ethylbenzene)molybdenum]", "co-reactant": "H₂ [hydrogen]", "series": ["Selective deposition: Mo(PhEt)₂ [bis(ethylbenzene)molybdenum], with no inhibitor, on two surfaces. The first is each member in turn, and the second is amorphous SiO₂ with 4.1 OH per nm²", "Selective deposition: each precursor, with no inhibitor, on two surfaces. The first is Si(100)-(2×1), with one H on each dimer atom, and the second is amorphous SiO₂ with 4.1 OH per nm²"], "method": "Plane-wave PAW DFT, on periodic slabs. Learned potentials quenched any glass and proposed the poses and paths, and r²SCAN+rVV10 refined the lowest, so it gives the structures, bond lengths and charges. The other functionals' energies are single points on those structures, with hybrids only where the slab has a gap. A lower pose or path may exist, and only a few sorts of first reaction were searched.", "known_errors": "Such calculations failed our test of whether they predict a measured selectivity. A kinetic rule, which we fixed beforehand, turned their energies into a call of growth on one surface, on the other, or with no selectivity. It was right for 22 of 50 published cases (44%), where always saying “no selectivity” is right for 25. Of the 25 selective cases it got 6 and had 3 backwards, and it called 9 of the other 25 selective. Where all the functionals agreed it was right for 19 of 38. On 24 further cases it got 11, as does that same guess. This tests the slabs, the energies and that rule together, and says nothing of any one energy's accuracy. The simpler comparisons of rates that are given here weren't tested themselves, and neither they nor the methods' agreement should be read as a forecast of whether or where a film grows. Each surface is one small, ideal patch, which is taken to stay as it is. A rate is that of the most reactive site that was found, however scarce, so a face with few such sites can seem as reactive as one with many. Steps, grain boundaries, dirt, later reactions, the precursor's decomposition in the gas and the growth of nuclei are left out, so a ratio of first steps' rates isn't a film's selectivity. This method's transition states missed our check against measurements: r²SCAN+rVV10 put 18 of 19, mostly of small molecules on silicon and metals, lower against the gas than experiments do, and was off by 0.38 eV on average (76% of their mean size, or 3.7 decades in a rate at 250 °C), and rev-vdW-DF2 by 0.30 eV (59%). A second check judged r²SCAN+rVV10's mean errors by pass marks that we fixed beforehand. Its measurements are mostly of small molecules, and its desorptions mostly of weakly bound ones, near 200 K. The 55 free-energy barriers to desorption from metals were 22% off, mostly too high, which passes, but is no better than guessing one value for all (rev-vdW-DF2 was 30% off, mostly too low, and misses). Without Au and Ag r²SCAN+rVV10's error is 32%, which would miss. The 31 on bare oxides and graphite were 18% off, which passes (rev-vdW-DF2 was 29% off, and misses). The 20 prefactors of desorption were 1.5 decades off, mostly too high, which only just passes, but is no better than guessing one value for all. The 16 free-energy barriers to a first reaction on metals were 26% off, mostly too low, which misses (rev-vdW-DF2 was 26% off, mostly too low, and misses). The 14 free-energy barriers to a layer's decomposition on metals were 51% off, mostly too high, which misses, and is no better than guessing one value for all (rev-vdW-DF2 was 50% off, and misses). The worst was four times too high, in a perfect layer that left its fragments no free site, and 3 more layers gave no value. The 10 chances that a precursor reacts at a collision were 4.2 decades off, too high in 8, which misses, and is no better than guessing one value for all (rev-vdW-DF2 was 4.0 decades off, too high in 8, and misses). About half of those references are our estimates from the dose that saturates a face, whereas the calculation is for its best site. The 12 chances that H₂ or CH₄ reacts at a collision with a metal were 1.6 decades off, too high in 12, which passes (rev-vdW-DF2 was 1.0 decades off, too high in 10, and passes). The 43 full layers' densities were 27% off, which misses. On metals the outcome was right for 42 of 43 molecules that react on heating, and 18 of 27 that leave whole, which misses. Another 5 of its slowest cases hadn't ended. No rate was checked for a precursor of Mo, Ru or Hf, on a native oxide, or for any precursor on a layer. Our H-terminated Si(100) is taken to keep all its H, but a dimer's loss of H₂ costs only 2.2 eV on average in r²SCAN+rVV10. So a hot face has some bare dimers, whose reactions are left out, and can outweigh those that are given. The SiO₂ slab isn't in its lowest form. The values here count from the slab as it was prepared, unless they say otherwise.", "definitions": "Energies are electronic ones, in eV, with no zero-point term. A binding energy, a top and a reaction energy count from the surface and the molecule apart, and are negative where they lie lower. A reaction's top is its highest saddle, or what stands in for one, and its products may lie higher still. Its barrier is that top above the whole molecule's bound state, as it's given. No barrier was searched between that state and the gas or a path's start, so the desorption barrier is taken as the binding's size. A reaction's values are those of the site where its path was followed, and its product may lie lower at another. A table of the fastest reaction's rates takes each method's own fastest at each temperature. A star marks what is bound to the surface, and ·H a molecule or ligand that has taken up a hydrogen.", "rates": {"about": "Rates are by transition-state theory, from each named method's energies on r²SCAN+rVV10's structures, with a value for each temperature. The spread is the range of the methods' logarithms. rev-vdW-DF2 and optB88-vdW are close kin, so their agreement shows little. Gases are ideal, with their translation, rigid rotation, symmetry number and spin. Calculated vibrations are r²SCAN+rVV10's harmonic ones, of the whole molecule and of the surface's light atoms that it engages. A small imaginary one counts as real, and any under 50 cm⁻¹ is raised to that. Estimated vibrations come from a rule of ours, which turns a gas's rigid motions into soft vibrations and is fitted to calculated ones, so their prefactors are only typical ones. On 919 calculated states, most of them outside that fit, it misses the free energy's thermal part by 12% on average (about 13-fold in a rate at 280 °C), and by far more with bulky ligands, so it's shifted to match a like calculated state where there is one. Where H₂ meets a precursor's fragment, the estimate for a top or an added product is instead the median of the like calculated ones, which misses those by 7% on average. Every site is taken to cover 0.2 nm², to match the calculated one, to ignore its neighbours and to trap each molecule that strikes it while it's empty. Desorption follows from that by detailed balance. “At once” marks a constant over kT/h, about 10¹³ s⁻¹, where this theory fails and no spread is given. A reaction's rate is how fast an unreacted site is converted for good, if that were its only reaction. A product can fall back until its by-product leaves, or until a further step uses it up, which is assumed to take a second. Only the time that a site spends unreacted is counted, so a rate can exceed that step's. The rate includes the wait for a molecule, so it can't exceed the collisions, and methods that all reach that limit may still differ on the barrier. Tunnelling, other conformers and a weakly bound molecule's free gliding are left out, so the spread isn't the whole error. These are single steps on an ideal face, and not rates of growth.", "celsius": [150, 250, 350], "pressures_Pa": {"co-reactant": 100}}, "surfaces": {"H-terminated Si": {"is": "Si(100)-(2×1), with one H on each dimer atom", "note": "This is the flat monohydride, whereas a wafer that was last cleaned in HF is rougher and richer in H.", "slab's_band_edges_from_the_vacuum_eV": {"r²SCAN+rVV10": {"highest_filled": -5.24, "lowest_empty": -3.56}, "HSE06-D3(BJ)": {"highest_filled": -5.49, "lowest_empty": -3.37}}}, "SiO₂": {"is": "amorphous SiO₂ with 4.1 OH per nm²", "note": "This is one patch of 1.5 nm² of one glass, whose sites differ from each other and from other patches'. It has strained small rings, and hollows about 5 Å deep.", "slab's_band_edges_from_the_vacuum_eV": {"r²SCAN+rVV10": {"highest_filled": -8.15, "lowest_empty": -1.93}, "HSE06-D3(BJ)": {"highest_filled": -9.09, "lowest_empty": -1.75}}}}, "precursor_on_the_clean_surfaces": {"H-terminated Si": {"cell": "1.18 nm², 80 atoms before the gas, 2×2 k-points and 510 eV", "doubts": ["Some of these results are doubtful; see the notes after them."], "whole_molecule": {"held_by": "no bond or hydrogen bond, going by distances", "shortest_distances_Å": {"its H to the face's H": 2.24}, "binding_energy_eV": {"r²SCAN+rVV10": -0.73, "rev-vdW-DF2": -0.72, "optB88-vdW": -0.97, "HSE06-D3(BJ)": -0.89, "spread": "0.25 eV (34%)"}, "vibrations": "calculated", "desorption": {"log10_prefactor_per_second_at_250_C": 17.7, "log10_rate_constant_per_second": {"r²SCAN+rVV10": [10.4, 11.8, 12.7], "rev-vdW-DF2": [10.5, 11.9, 12.8], "optB88-vdW": [7.4, 9.4, 10.7], "HSE06-D3(BJ)": [8.4, 10.2]}}}, "fastest_reaction_by_r²SCAN+rVV10_at_250_C": {"equation": "Mo(PhEt)₂ → Mo(PhEt)* + PhEt, with further changes of bonds", "doubts": ["Some of these results are doubtful; see the notes after them."], "sort": "loss of its PhEt to the gas", "lengths_at_its_top_Å": {"Mo–C, parting": 3.92}, "reaction_energy_with_the_by_product_in_the_gas_eV": {"r²SCAN+rVV10": -0.41, "rev-vdW-DF2": -0.45, "optB88-vdW": -0.53, "HSE06-D3(BJ)": -0.53, "ωB97M-V": -0.19, "spread": "0.34 eV (83%)"}, "vibrations": "calculated and estimated", "log10_prefactor_per_second_at_250_C": 12.3, "notes_on_the_results": {"doubts": ["A constrained structure stands in for its transition state, so its rate is rough.", "Bonds other than its own changed too, and the energies include that."]}}, "other_reactions": [{"equation": "Si–H* + Mo(PhEt)₂ → Si–Mo(PhEt)(PhEt·H)*", "doubts": ["Some of these results are doubtful; see the notes after them."], "r²SCAN+rVV10": {"reaction_energy_eV": 0.12}, "notes_on_the_results": {"doubts": ["At 250 °C its product mostly falls back.", "Its saddle is very loose, or another motion's.", "On its path the molecule comes near its periodic image, so the values include that contact.", "A path with a saddle 0.28 eV lower was passed over, for its poorer product or its other stages."]}}], "notes_on_the_results": {"doubts": ["The bound molecule comes within 2.7 Å of its periodic image, so its energy includes that contact.", "In r²SCAN+rVV10 the bound molecule closes the slab's gap, so part of an electron has probably moved between them, and the binding may depend more than usual on the cell and the functional."]}}, "SiO₂": {"whole_molecule": {"held_by": "no bond or hydrogen bond, going by distances", "shortest_distances_Å": {"its Mo to the face's H": 2.83}, "bader_charge_of_the_bound_molecule_e": 0.12, "binding_energy_eV": {"r²SCAN+rVV10": -1.25, "rev-vdW-DF2": -1.07, "optB88-vdW": -1.46, "HSE06-D3(BJ)": -1.32, "ωB97M-V": -1.36, "spread": "0.39 eV (31%)"}, "vibrations": "calculated", "desorption": {"log10_prefactor_per_second_at_250_C": 18.4, "log10_rate_constant_per_second": {"r²SCAN+rVV10": [5.3, 9.5], "rev-vdW-DF2": [7.4, 9.5, 10.9], "optB88-vdW": [2.8, 5.8], "HSE06-D3(BJ)": [4.4, 7.1, 8.9], "ωB97M-V": [4.0, 6.8, 8.6]}}}, "fastest_reaction_by_r²SCAN+rVV10_at_250_C": {"equation": "O–H* + Mo(PhEt)₂ → O–Mo(PhEt)(PhEt·H)*", "doubts": ["Its top is the highest structure on the lowest way through all that DFT's search calculated, and may be no true saddle.", "Some of these results are doubtful; see the notes after them."], "sort": "addition of the face's O–H to its PhEt ligand and its Mo", "lengths_at_its_top_Å": {"O–H, parting": 2.18, "H–C, forming": 1.13, "Mo–O, forming": 3.33}, "bader_charge_of_the_gas's_atoms_at_its_end_e": 0.81, "reaction_energy_eV": {"r²SCAN+rVV10": -1.13, "rev-vdW-DF2": -1.01, "optB88-vdW": -1.49, "HSE06-D3(BJ)": -1.05, "spread": "0.48 eV (42%)"}, "vibrations": "calculated", "log10_prefactor_per_second_at_250_C": 12.7, "notes_on_the_results": {"doubts": ["An approximate top stands in for its transition state, so its rate is rough. By r²SCAN+rVV10 at 250 °C its product mostly falls back, so its rate rests on the assumed further step, and would be higher if that is quicker.", "Its reaction energy is that of a lower form of the product, to which no way was calculated."]}}, "other_reactions": [{"equation": "Mo(PhEt)₂ → Mo(PhEt)* + PhEt", "doubts": ["Some of these results are doubtful; see the notes after them."], "r²SCAN+rVV10": {"reaction_energy_with_the_by_product_in_the_gas_eV": 1.58}, "notes_on_the_results": {"doubts": ["Its top is a constrained structure, and no saddle."]}}]}}, "co_reactant_on_the_clean_surface": {"H-terminated Si": {"cell": "1.18 nm², 80 atoms before the gas, 2×2 k-points and 510 eV", "whole_molecule": {"held_by": "no bond or hydrogen bond, going by distances", "shortest_distances_Å": {"its H to the face's H": 2.64}, "binding_energy_eV": {"r²SCAN+rVV10": -0.04, "rev-vdW-DF2": -0.05, "optB88-vdW": -0.07, "HSE06-D3(BJ)": -0.08, "ωB97M-V": -0.08, "spread": "0.04 eV"}, "vibrations": "calculated", "desorption": {"log10_prefactor_per_second_at_250_C": 12.4, "log10_rate_constant_per_second": {"r²SCAN+rVV10": ["at once", 12.9, 12.8], "rev-vdW-DF2": [12.8, 12.8, 12.7], "optB88-vdW": [12.6, 12.6, 12.6], "HSE06-D3(BJ)": [12.5, 12.5, 12.4], "ωB97M-V": [12.5, 12.5, 12.5], "spread": [null, 0.4, 0.4]}}}, "fastest_reaction_by_r²SCAN+rVV10_at_250_C": {"equation": "H₂ → H* + H*, opening one of the face's Si–Si bonds", "sort": "scission of its H–H bond", "lengths_at_its_top_Å": {"H–H, parting": 0.88, "Si–Si, parting": 3.15, "H–Si, forming": 1.79}, "barrier_eV": {"r²SCAN+rVV10": 2.54, "rev-vdW-DF2": 2.47, "optB88-vdW": 2.51, "HSE06-D3(BJ)": 2.5, "ωB97M-V": 2.72, "spread": "0.25 eV (10%)"}, "top_eV": {"r²SCAN+rVV10": 2.5, "rev-vdW-DF2": 2.42, "optB88-vdW": 2.44, "HSE06-D3(BJ)": 2.42, "ωB97M-V": 2.64, "spread": "0.22 eV (9%)"}, "reaction_energy_eV": {"r²SCAN+rVV10": -0.21, "rev-vdW-DF2": -0.17, "optB88-vdW": -0.25, "HSE06-D3(BJ)": -0.23, "ωB97M-V": -0.33, "spread": "0.16 eV (76%)"}, "vibrations": "calculated", "log10_prefactor_per_second_at_250_C": 10.6}, "log10_rate_of_the_fastest_reaction_per_site_per_second": {"r²SCAN+rVV10": [-25.9, -20.1], "rev-vdW-DF2": [-24.8, -19.3], "optB88-vdW": [-25.2, -19.5, -15.7], "HSE06-D3(BJ)": [-24.8, -19.3], "ωB97M-V": [-27.5, -21.5, -17.3]}}}, "co_reactant_on_what_the_precursor_leaves_at_250_C": {"H-terminated Si": {"cell": "1.18 nm², 99 atoms before the gas, 2×2 k-points and 510 eV", "doubts": ["Some of these results are doubtful; see the notes after them."], "whole_molecule": {"held_by": "no bond or hydrogen bond, going by distances", "shortest_distances_Å": {"its H to the face's H": 2.35}, "binding_energy_eV": {"r²SCAN+rVV10": -0.06, "rev-vdW-DF2": -0.06, "optB88-vdW": -0.09, "HSE06-D3(BJ)": -0.1, "ωB97M-V": -0.12, "spread": "0.06 eV"}, "vibrations": "calculated", "desorption": {"log10_rate_constant_per_second": {"r²SCAN+rVV10": ["at once", "at once", "at once"], "rev-vdW-DF2": ["at once", "at once", "at once"], "optB88-vdW": ["at once", "at once", "at once"], "HSE06-D3(BJ)": ["at once", "at once", "at once"], "ωB97M-V": [12.9, 13.0, 13.0]}}}, "fastest_reaction_by_r²SCAN+rVV10_at_250_C": {"equation": "MoH₂(PhEt)* + H₂ → MoH₃(PhEt·H)*", "doubts": ["Some of these results are doubtful; see the notes after them."], "sort": "transfer of its hydrogen to the fragment's PhEt", "lengths_at_its_top_Å": {"H–H, parting": 1.13, "H–C, forming": 1.46, "Mo–H, forming": 1.74}, "barrier_eV": {"rev-vdW-DF2": 1.54, "optB88-vdW": 1.65, "ωB97M-V": 1.73}, "top_eV": {"rev-vdW-DF2": 1.47, "optB88-vdW": 1.56, "HSE06-D3(BJ)": 1.41, "ωB97M-V": 1.61}, "reaction_energy_eV": {"r²SCAN+rVV10": 0.03, "rev-vdW-DF2": 0.07, "optB88-vdW": 0.11, "HSE06-D3(BJ)": -0.09, "ωB97M-V": -0.01, "spread": "0.20 eV"}, "vibrations": "calculated", "log10_prefactor_per_second_at_250_C": 10.5, "notes_on_the_results": {"doubts": ["By r²SCAN+rVV10 at 250 °C its product mostly falls back, so its rate rests on the assumed further step, and would be higher if that is quicker.", "Its reaction energy is that of a lower form of the product, to which no way was calculated."]}}, "log10_rate_of_the_fastest_reaction_per_site_per_second": {"r²SCAN+rVV10": [-11.6, -11.2], "rev-vdW-DF2": [-14.7, -11.9, -11.5], "optB88-vdW": [-15.7, -12.4, -11.8], "HSE06-D3(BJ)": [-14.0, -10.8, -10.2], "ωB97M-V": [-12.5, -10.9]}, "other_reactions": [{"equation": "MoH₂(PhEt)* + H₂ → MoH₂(H₂)* + PhEt", "doubts": ["Some of these results are doubtful; see the notes after them."], "r²SCAN+rVV10": {"reaction_energy_with_the_by_product_in_the_gas_eV": 2.79, "the_same_with_the_product_settled_to_a_lower_form_which_the_rates_do_not_use_eV": 2.42}, "notes_on_the_results": {"doubts": ["Its rate has the by-product leave before the product takes its settled form. If the two go together, the reaction may last more readily than its rate says, by up to 3.4 decades in r²SCAN+rVV10 at 250 °C."]}}], "notes_on_the_results": {"doubts": ["D3's coefficients for Mo switch near these structures, by a step of about 0.11 eV for each such atom, so HSE06-D3(BJ)'s values are less sure."]}}}, "run_times": {"about": "Measured hours of all the calculations that this pair draws on, most of which other records share. A card is a GPU.", "programs": ["dft", "dft", "PET-MAD-S 1.6.0", "dft-python", "simple-dftd3 1.7"], "r²SCAN+rVV10": {"core_hours": 1280.36, "card_hours": 1.13}, "rev-vdW-DF2": {"core_hours": 27.59}, "optB88-vdW": {"core_hours": 30.68}, "HSE06-D3(BJ)": {"core_hours": 101.15, "card_hours": 0.12}, "ωB97M-V": {"core_hours": 333.19, "card_hours": 0.2}, "searches, and other runs": {"core_hours": 334.96, "card_hours": 0.35}}}